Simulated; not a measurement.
{"series": "Ions by the loss of acac from MMe2(acac), in the gas", "what_changes": "the central atom, M", "about": "These values are gathered from the members' own records, and the series may have further members that aren't given here. A pair of members is compared in the methods that have both. The methods disagree on it if two put it in opposite orders, each by more than any stated margin, and it's otherwise too close to tell if one is within that margin. Signs are counted likewise. A percentage is null where the mean size is within the margin. Agreement between methods doesn't show that they're right.", "quantities": [{"quantity": "the threshold at 0 K of dissociative attachment, with the electron on what is lost, in eV", "methods_and_checks": ["A threshold is the least energy that an electron has to bring for the parts at rest, with no barrier or resonance calculated, and a negative one means that the step gives out energy. Single points in PySCF, in a triple-zeta basis with diffuse functions (quadruple zeta for CCSD(T)), on ωB97X-D3(BJ) structures, with a shared spin–orbit shift and, unless the value is vertical, zero-point energy. A member may never have been made. Each ion has the lowest form that any start reached. Other isomers weren't searched for, and may lie lower. Thresholds of attachment aren't checked against measurements."], "members": [{"member": "e⁻ + BMe2(acac) → BMe2 + acac⁻", "ωB97M-V": 2.95, "PBE0-D3(BJ)": 2.8, "r²SCAN-D4": 2.67, "B2GP-PLYP-D3(BJ)": 2.83, "CCSD(T)": 2.89}, {"member": "e⁻ + AlMe2(acac) → AlMe2 + acac⁻", "ωB97M-V": 3.27, "PBE0-D3(BJ)": 3.05, "r²SCAN-D4": 3.08, "B2GP-PLYP-D3(BJ)": 3.2, "CCSD(T)": 3.2}, {"member": "e⁻ + GaMe2(acac) → GaMe2 + acac⁻", "ωB97M-V": 1.95, "PBE0-D3(BJ)": 1.89, "r²SCAN-D4": 1.9, "B2GP-PLYP-D3(BJ)": 2.05}, {"member": "e⁻ + InMe2(acac) → InMe2 + acac⁻", "ωB97M-V": 1.4, "PBE0-D3(BJ)": 1.29, "r²SCAN-D4": 1.3, "B2GP-PLYP-D3(BJ)": 1.43}], "agreement": {"margin": 0.05, "all methods": {"on_each_member's_sign": {"agree": 4, "disagree": 0}, "on_each_pair's_order": {"agree": 6, "disagree": 0}}, "PBE0-D3(BJ) against ωB97M-V": {"on_each_member's_sign": {"agree": 4, "disagree": 0}, "on_each_pair's_order": {"agree": 6, "disagree": 0}, "mean_difference": -0.135, "mean_absolute_difference_as_percent_of_the_mean_size": 5.6, "mean_absolute_difference_in_changes_between_members_as_percent_of_their_mean_size": 7.9}, "r²SCAN-D4 against ωB97M-V": {"on_each_member's_sign": {"agree": 4, "disagree": 0}, "on_each_pair's_order": {"agree": 6, "disagree": 0}, "mean_difference": -0.155, "mean_absolute_difference_as_percent_of_the_mean_size": 6.5, "mean_absolute_difference_in_changes_between_members_as_percent_of_their_mean_size": 11.8}, "B2GP-PLYP-D3(BJ) against ωB97M-V": {"on_each_member's_sign": {"agree": 4, "disagree": 0}, "on_each_pair's_order": {"agree": 6, "disagree": 0}, "mean_difference": -0.015, "mean_absolute_difference_as_percent_of_the_mean_size": 3.3, "mean_absolute_difference_in_changes_between_members_as_percent_of_their_mean_size": 11.5}, "CCSD(T) against ωB97M-V": {"on_each_member's_sign": {"agree": 2, "disagree": 0}, "on_each_pair's_order": {"agree": 1, "disagree": 0}, "mean_difference": -0.065, "mean_absolute_difference_as_percent_of_the_mean_size": 2.1, "mean_absolute_difference_in_changes_between_members_as_percent_of_their_mean_size": 3.1}}}, {"quantity": "the threshold at 0 K of dissociative ionisation, in eV", "methods_and_checks": ["A threshold is the least energy that an electron has to bring for the parts at rest, with no barrier or resonance calculated, and a negative one means that the step gives out energy. Single points in PySCF, in a triple-zeta basis with diffuse functions (quadruple zeta for CCSD(T)), on ωB97X-D3(BJ) structures, with a shared spin–orbit shift and, unless the value is vertical, zero-point energy. A member may never have been made. Each ion has the lowest form that any start reached. Other isomers weren't searched for, and may lie lower. The check that follows covers only the members that are marked as within it. On 16 measured thresholds of dissociative ionisation (of halomethanes, three hydrides and three carbonyls), ωB97M-V is off by a mean of 0.25 eV (2.1%), which passes the limit of 3% that was set beforehand, as do its trends."], "members": [{"member": "e⁻ + BMe2(acac) → BMe2⁺ + acac + 2 e⁻", "ωB97M-V": 11.53, "PBE0-D3(BJ)": 11.56, "r²SCAN-D4": 11.48, "B2GP-PLYP-D3(BJ)": 11.64, "CCSD(T)": 11.71}, {"member": "e⁻ + AlMe2(acac) → AlMe2⁺ + acac + 2 e⁻", "ωB97M-V": 11.98, "PBE0-D3(BJ)": 11.94, "r²SCAN-D4": 12.05, "B2GP-PLYP-D3(BJ)": 12.12, "CCSD(T)": 12.12}, {"member": "e⁻ + GaMe2(acac) → GaMe2⁺ + acac + 2 e⁻", "ωB97M-V": 10.55, "PBE0-D3(BJ)": 10.48, "r²SCAN-D4": 10.61, "B2GP-PLYP-D3(BJ)": 10.74}, {"member": "e⁻ + InMe2(acac) → InMe2⁺ + acac + 2 e⁻", "ωB97M-V": 9.93, "PBE0-D3(BJ)": 9.79, "r²SCAN-D4": 9.91, "B2GP-PLYP-D3(BJ)": 10.02}], "agreement": {"margin": 0.05, "all methods": {"on_each_member's_sign": {"agree": 4, "disagree": 0}, "on_each_pair's_order": {"agree": 6, "disagree": 0}}, "PBE0-D3(BJ) against ωB97M-V": {"on_each_member's_sign": {"agree": 4, "disagree": 0}, "on_each_pair's_order": {"agree": 6, "disagree": 0}, "mean_difference": -0.055, "mean_absolute_difference_as_percent_of_the_mean_size": 0.6, "mean_absolute_difference_in_changes_between_members_as_percent_of_their_mean_size": 7.6}, "r²SCAN-D4 against ωB97M-V": {"on_each_member's_sign": {"agree": 4, "disagree": 0}, "on_each_pair's_order": {"agree": 6, "disagree": 0}, "mean_difference": 0.015, "mean_absolute_difference_as_percent_of_the_mean_size": 0.5, "mean_absolute_difference_in_changes_between_members_as_percent_of_their_mean_size": 6.2}, "B2GP-PLYP-D3(BJ) against ωB97M-V": {"on_each_member's_sign": {"agree": 4, "disagree": 0}, "on_each_pair's_order": {"agree": 6, "disagree": 0}, "mean_difference": 0.132, "mean_absolute_difference_as_percent_of_the_mean_size": 1.2, "mean_absolute_difference_in_changes_between_members_as_percent_of_their_mean_size": 4.6}, "CCSD(T) against ωB97M-V": {"on_each_member's_sign": {"agree": 2, "disagree": 0}, "on_each_pair's_order": {"agree": 1, "disagree": 0}, "mean_difference": 0.16, "mean_absolute_difference_as_percent_of_the_mean_size": 1.4, "mean_absolute_difference_in_changes_between_members_as_percent_of_their_mean_size": 8.9}}}, {"quantity": "the threshold at 0 K of dissociative attachment, with the electron on what remains, in eV", "methods_and_checks": ["A threshold is the least energy that an electron has to bring for the parts at rest, with no barrier or resonance calculated, and a negative one means that the step gives out energy. Single points in PySCF, in a triple-zeta basis with diffuse functions (quadruple zeta for CCSD(T)), on ωB97X-D3(BJ) structures, with a shared spin–orbit shift and, unless the value is vertical, zero-point energy. A member may never have been made. Each ion has the lowest form that any start reached. Other isomers weren't searched for, and may lie lower. Thresholds of attachment aren't checked against measurements."], "members": [{"member": "e⁻ + BMe2(acac) → BMe2⁻ + acac", "ωB97M-V": 5.61, "PBE0-D3(BJ)": 5.6, "r²SCAN-D4": 5.53, "B2GP-PLYP-D3(BJ)": 5.69, "CCSD(T)": 5.48}, {"member": "e⁻ + AlMe2(acac) → AlMe2⁻ + acac", "ωB97M-V": 5.06, "PBE0-D3(BJ)": 4.96, "r²SCAN-D4": 5.07, "B2GP-PLYP-D3(BJ)": 5.21, "CCSD(T)": 4.96}, {"member": "e⁻ + GaMe2(acac) → GaMe2⁻ + acac", "ωB97M-V": 3.69, "PBE0-D3(BJ)": 3.69, "r²SCAN-D4": 3.73, "B2GP-PLYP-D3(BJ)": 3.93}, {"member": "e⁻ + InMe2(acac) → InMe2⁻ + acac", "ωB97M-V": 2.89, "PBE0-D3(BJ)": 2.83, "r²SCAN-D4": 2.84, "B2GP-PLYP-D3(BJ)": 3.0}], "agreement": {"margin": 0.05, "all methods": {"on_each_member's_sign": {"agree": 4, "disagree": 0}, "on_each_pair's_order": {"agree": 6, "disagree": 0}}, "PBE0-D3(BJ) against ωB97M-V": {"on_each_member's_sign": {"agree": 4, "disagree": 0}, "on_each_pair's_order": {"agree": 6, "disagree": 0}, "mean_difference": -0.0425, "mean_absolute_difference_as_percent_of_the_mean_size": 1.0, "mean_absolute_difference_in_changes_between_members_as_percent_of_their_mean_size": 3.7}, "r²SCAN-D4 against ωB97M-V": {"on_each_member's_sign": {"agree": 4, "disagree": 0}, "on_each_pair's_order": {"agree": 6, "disagree": 0}, "mean_difference": -0.02, "mean_absolute_difference_as_percent_of_the_mean_size": 1.0, "mean_absolute_difference_in_changes_between_members_as_percent_of_their_mean_size": 4.4}, "B2GP-PLYP-D3(BJ) against ωB97M-V": {"on_each_member's_sign": {"agree": 4, "disagree": 0}, "on_each_pair's_order": {"agree": 6, "disagree": 0}, "mean_difference": 0.145, "mean_absolute_difference_as_percent_of_the_mean_size": 3.4, "mean_absolute_difference_in_changes_between_members_as_percent_of_their_mean_size": 5.5}, "CCSD(T) against ωB97M-V": {"on_each_member's_sign": {"agree": 2, "disagree": 0}, "on_each_pair's_order": {"agree": 1, "disagree": 0}, "mean_difference": -0.115, "mean_absolute_difference_as_percent_of_the_mean_size": 2.2, "mean_absolute_difference_in_changes_between_members_as_percent_of_their_mean_size": 5.5}}}]}